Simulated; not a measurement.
{"formula": "Ti6Ni5Cu", "space_group": "P-1", "property": "magnetic ground state among collinear orders", "method": {"name": "r²SCAN", "program": "dft", "known_error": "On metals with no moment on V to Ni or in an f shell in our tests, it told rightly whether a magnet has a net moment or is an antiferromagnet in 4 of 7, gave moments to 7 of 18 that have no magnetic order, and made weak magnets' moments several times too large. Its competing phases and elements may have used any of our builds. Put on one zero, their energies agreed within 0.13 meV per atom in nine of ten, but about one magnetic run in fifty ended in another state."}, "notes": ["The moments are spins alone, and a site's is that within a sphere whose radius is about 0.4 of its atom's shortest bond.", "A label such as Ti2 counts that element's sites, in the structure's order.", "Plain r²SCAN's moments in the antiferromagnetic metals that we tested were about right where the measured ones are large, but 1 to 2 μB too high where those are about 2 μB or less. Plain r²SCAN also gives moments, small or large, to many metals that have no magnetic order."], "caution": "Some of these results are doubtful; see the notes after them.", "structure": {"cell": {"a": 4.258, "b": 6.271, "c": 7.145, "alpha": 115.98, "beta": 106.54, "gamma": 90.44}, "sites": [["Ti", "2i", 0.1351, 0.4072, 0.3299], ["Ti", "2i", 0.178, 0.9299, 0.3646], ["Ti", "2i", 0.4722, 0.2249, 0.9581], ["Ni", "1a", 0, 0, 0], ["Ni", "2i", 0.393, 0.7998, 0.6815], ["Ni", "2i", 0.395, 0.3864, 0.6865], ["Cu", "1c", 0, 0.5, 0]], "relaxed_in": "r²SCAN", "starting_structure": "a calculated one from the Alexandria database"}, "values": {"magnetic_order": "antiferromagnetic", "kind_of_order_is_decided_in_this_method": false, "net_moment_μB_per_formula_unit": 0.0, "site_moments_μB": {"Ti2": [0.67, -0.67], "Ti3": [0.14, -0.14], "Ni1": [0.17, -0.17]}, "list_of_orders": [{"order": "the ground state's order (spins opposed in none of the Ti2–Ti2 pairs at 2.74 Å, all of the Ni1–Ti2 pairs at 5.18 Å, all of the Ti2–Ti2 pairs at 5.41 Å and none at 5.45 Å)", "energy_meV_per_magnetic_atom": -4.1}, {"order": "spins opposed in none of the Ti2–Ti2 pairs at 2.74 Å, none at 5.41 Å and all at 5.45 Å (no moment on Ni)", "energy_meV_per_magnetic_atom": -3.7}, {"order": "spins opposed in none of the Ti2–Ti2 pairs at 2.74 Å, all at 5.41 Å and all at 5.45 Å (no moment on Ni)", "energy_meV_per_magnetic_atom": -2.8}, {"order": "parallel spins (0.1 μB on Ni)", "energy_meV_per_magnetic_atom": 0}]}, "ground_state": {"method": "r²SCAN", "program": "dft", "energy_above_hull_meV_per_atom": 35}, "notes_on_the_results": {"notes": ["By their coarse meshes of k-points, the list's energies can be several meV off.", "The magnetic order is undecided, since the lowest states are too close to rank with confidence. One of them has a net moment of 2.2 μB per formula unit, and the values are for another. Spins are parallel out to 4.26 Å, and opposed in all of the Ti2–Ti2 pairs at 5.41 Å and in none at 5.45 Å. The spins form (0 1 −2) layers 1.4 to 2.0 Å apart, two up and two down.", "This is the lowest state found from 18 collinear starts. The list's distances and energies, per magnetic atom, are from rougher runs with fewer k-points, on the structure relaxed from parallel spins. With the full k-points, and relaxed only where that promised a gain, this state lies 3.8 meV per magnetic atom below parallel spins. Relaxing this order promised next to no gain, so its structure is the one to which the parallel start relaxed. The list leaves out further states, from +11.0 up. The atoms that count as magnetic here are 1/3 of the Ti."]}}